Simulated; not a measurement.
{"formula": "RbBr", "space_group": "Fm-3m", "property": "the elastic constants, and the bulk, shear and Young's moduli", "method": {"name": "small strains, starting from the crystal as relaxed in LAK", "program": "VASP 6.6.1", "run_in": "LAK", "as_run": ["VASP strained the relaxed crystal, in LAK."], "in_general": "The cell is strained slightly along each independent direction, its atoms are relaxed, and the elastic constants are read from the stresses, in the ground state's own method and magnetic order. The moduli are Hill's means for a dense polycrystal at 0 K. They say how a perfect crystal gives at first, and nothing of when it yields or breaks. Our DFT code, VASP or ABINIT gives the forces and stresses, and our own scripts fit the constants to them. Outside our DFT code they also relax the atoms, and they correct VASP's stress for its cutoff."}, "notes": ["VASP strained the relaxed crystal, in LAK."], "caution": "Some of these results are doubtful; see the notes after them.", "values": {"bulk_modulus_in_GPa": 17, "shear_modulus_in_GPa": 8, "Young's_modulus_in_GPa": 21}, "structure": {"cell": {"a": 6.862}, "sites": [["Rb", "4a", 0, 0, 0], ["Br", "4b", 0.5, 0.5, 0.5]], "relaxed_in": "LAK", "starting_structure": "a measured one from the Crystallography Open Database"}, "notes_on_the_results": {"notes": ["Elastic constants in GPa (atoms relaxed under strains of about 1%): C₁₁ = 43.5, C₁₂ = 4.4, C₄₄ = 4.0.", "A polycrystal, by Hill's mean: bulk modulus 17.4 GPa, shear modulus 8.0 GPa, Young's modulus 20.9 GPa, Poisson's ratio 0.30. The crystal is so anisotropic that the mean is only a rough guide, since Reuss's and Voigt's bounds put the shear modulus between 5.9 and 10.2 GPa."]}, "run_times": {"this_calculation": ["The learned potential PET-OMat, finite-difference Hessian to precondition DFT's relaxation, 2 runs (2 atoms): 1 s each on 4 vCPUs (AMD EPYC).", "VASP, LAK relaxation in a fixed cell for the elastic constants, 2 runs (2 atoms, 6×6×6 k-mesh, 1 step): 50 to 51 s each on 4 vCPUs.", "Together these used 6.9 vCPU-minutes."]}}